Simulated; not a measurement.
{"formula": "NaSbS2", "space_group": "C2/c", "property": "point defect", "of": {"defect": "interstitial S"}, "method": {"name": "r²SCAN supercell at one k-point, searched from several starting structures in PBEsol, corrected for its size, and set against HSE06's band edges", "program": "VASP 6.6.1, with our DFT code for the band edges and the permittivity, and pydefect 0.10.1 for the correction", "known_error": "This sort of defect wasn't checked systematically, but donors' levels deeper than 0.1 eV were 0.4 eV from measured ones on average, and anion vacancies' 0.6 eV; formation energies were 0.5 eV off for Schottky and Frenkel pairs, nearly all in halides, and a like calculation of neutral oxygen vacancies was 0.8 eV off."}, "notes": ["Charges from 0 to −2 were calculated, in a supercell of 48 atoms whose images lie 10.8 Å apart. There, at one mean-value k-point, away from Γ, VASP relaxed nine defect structures with PBEsol, and then, with r²SCAN, the best at each charge that the defect held. A relaxation stops, often at its first step in the second functional, once it is predicted to gain under 4 meV more in the first or 8 meV in the second, and that gain is counted. One that runs out of steps may have up to 50 meV left. The size correction (after Kumagai and Oba) uses a static permittivity of 9 to 54 by axis.", "Only its likeliest places were calculated, so a lower one may have been missed. Only the nearest neighbours are listed, so longer bonds may be left out.", "The remaining notes are on the crystal's structure and ground state.", "The gap in r²SCAN is typically 20 to 30% too narrow, by our tests."], "structure": {"cell": {"a": 8.285, "b": 8.328, "c": 6.863, "beta": 124.58}, "sites": [["Na", "4e", 0, 0.1343, 0.25], ["Sb", "4e", 0, 0.6015, 0.25], ["S", "8f", 0.2213, 0.4114, 0.2407]], "relaxed_in": "r²SCAN", "starting_structure": "a measured one from the Crystallography Open Database"}, "values": {"host_band_gap_eV": 1.57, "stable_charges": [0, -2], "further_charges_may_be_stable": true, "transition_levels": [{"charges": "0/-2", "above_valence_band_eV": 1.08, "below_conduction_band_eV": 0.49}], "formation_energy_with_fermi_level_at_valence_band_top_eV": {"0": 0.95, "-1": 2.61, "-2": 3.12}, "formation_energy_with_fermi_level_in_mid_gap_eV": 0.95, "growth_for_these_energies": {"favours_the_defect": "most", "chemical_potentials_from_elements_at_0_K_eV": {"S": 0.0}, "in_equilibrium_with": ["elemental S"]}, "opposite_growth": {"chemical_potentials_from_elements_at_0_K_eV": {"S": -0.78}, "in_equilibrium_with": ["elemental Sb", "solid Na₃SbS₃ (structure by analogy)"], "adds_to_formation_energy_eV": 0.78}}, "ground_state": {"method": "r²SCAN", "program": "our DFT code", "energy_above_hull_meV_per_atom": 0, "magnetic_order": "none"}, "notes_on_the_results": {"notes": ["Aligned by the mean electrostatic potential, HSE06's valence-band top lies 0.24 eV below r²SCAN's, and its conduction-band bottom 0.16 eV above r²SCAN's, whose gap is 1.18 eV with the supercell's settings. These values leave out spin–orbit coupling, which narrows the ground state's gap by 0.05 eV. Unless it is said below, a deep level stays put while those edges move, so its depth changes by that edge's shift.", "The level (0/−2) takes more than one electron at once (negative U), and there the charge −1 lies 0.57 eV higher.", "At a charge of −2, it has 1 Sb at 2.33 Å, 1 S at 2.74 Å and 2 Na at 2.85 to 2.96 Å, and one S atom has moved 1.0 Å away from it. At a charge of 0, it has 1 S at 2.04 Å, and 2 S atoms have moved 0.7 Å away from it.", "No run was made at a positive charge, since the search stops where PBEsol shows no level of the defect's own for more holes, so such a state isn't ruled out.", "With the Fermi level less than 0.01 eV below the conduction-band bottom its energy is below zero, so it would form until it had pushed the Fermi level back.", "The remaining notes are on the crystal's structure and ground state.", "The crystal's relaxation began in space group P-1 with 8 atoms in the primitive cell, and ended within 0.03 Å of the higher symmetry of space group C2/c."]}, "run_times": {"this_property": ["Our DFT code, r²SCAN single point, 2 runs (8 atoms): 5 s (4×4×4 k-mesh) and 21 s (240 k-points) on 4 vCPUs (Intel Xeon 6975P-C).", "Our DFT code, r²SCAN single point with band energies, 2 runs (8 atoms): 7 s (100 k-points, bands at 4 k-points) and 15 s (4×4×4 k-mesh, bands at 198 k-points) on 4 vCPUs (Intel Xeon 6975P-C).", "Our DFT code, HSE06 single point with band energies (8 atoms, 100 k-points, bands at 2 k-points): 1.7 min on 16 vCPUs (AMD EPYC).", "Our DFT code, r²SCAN DFPT Γ-point phonons, permittivity and Born charges with their ground state (8 atoms, 150 k-points, 448-point k-mesh for the density and further k-points of its own for the field's response): 2.0 min on 16 vCPUs (AMD EPYC).", "pydefect, finite-size charge corrections, 6 runs: 2 to 3 s each on 4 vCPUs (AMD EPYC), summing to 17 s.", "Its runs, timed or not, include those on the perfect crystal, and any on an element, but not those behind its hull of competing phases."]}}